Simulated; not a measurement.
{"formula": "RbLuPo2", "space_group": "R-3m", "property": "effective masses", "method": {"name": "r²SCAN+rVV10 without spin–orbit coupling or phonons, as the bare bands' conductivity masses, averaged over each edge's carriers at 300 K", "program": "The DFT code and BoltzTraP2 26.3.1"}, "notes": ["A carrier's mass is the harmonic mean over directions.", "The distance to the next band is the least at one k-point, among the states within 0.1 eV of the edge.", "Spin–orbit coupling on its heavy atoms can change the masses markedly.", "Spin–orbit coupling splits a degenerate valence top, and can make the holes' density-of-states mass lighter.", "Coordinates of k are in the reciprocal axes of the conventional cell.", "The remaining notes are on the crystal's structure and ground state.", "Nearly all the compounds of Po from which the hull is built are copies of like elements' compounds, so a missing competing phase is likelier than usual.", "Without spin–orbit coupling, the gap in r²SCAN+rVV10 of a compound of Pb, Bi or Po can be far wider than the real one, as it is in PbTe and Bi₂Te₃.", "With spin–orbit coupling a gap in r²SCAN+rVV10 is usually too narrow, so it needn't be nearer the real one than the gap without."], "caution": "Some of these results are doubtful; see the notes after them.", "structure": {"cell": {"a": 4.514, "c": 25.826}, "sites": [["Rb", "3a", 0, 0, 0], ["Lu", "3b", 0, 0, 0.5], ["Po", "6c", 0, 0, 0.2335]], "relaxed_in": "r²SCAN+rVV10", "starting_structure": "a guess, made by putting other elements into another crystal's structure, with its cell estimated from like compounds, by learned potentials and a fit to DFT's volumes"}, "values": {"electron_mass_mₑ": 0.46, "electron_masses_by_direction_mₑ": {"in the ab plane": 0.38, "along c": 0.78}, "electron_density_of_states_mass_mₑ": 1.4, "effective_density_of_conduction_states_at_300_K_per_cm3": 4e+19, "conduction_bottom_at": "zone-boundary point k = (0, 0.5, 1)", "distance_to_the_next_conduction_band_eV": 1.31, "hole_mass_mₑ": 0.43, "hole_masses_by_direction_mₑ": {"in the ab plane": 0.31, "along c": 2.2}, "hole_density_of_states_mass_mₑ": 0.88, "effective_density_of_valence_states_at_300_K_per_cm3": 2.1e+19, "valence_top_at": "Γ", "distance_to_the_next_valence_band_eV": 0.0}, "ground_state": {"method": "r²SCAN+rVV10", "program": "dft", "energy_above_hull_meV_per_atom": 0, "magnetic_order": "none"}, "notes_on_the_results": {"notes": ["Two bands meet at the valence top, to within 5 meV."], "on_the_method": {"known_error": "Spin–orbit coupling takes much of this crystal's gap, so these masses can be far off, which our tests don't cover."}}, "run_times": {"this_property": ["r²SCAN+rVV10 single point with band energies, 4 runs (4 atoms, 64 k-points): from 18 s (bands at 48 k-points) to 51 s (bands at 213 k-points) on 4 vCPUs (Intel Xeon), summing to 2.7 min.", "r²SCAN+rVV10 single point with band energies, 2 runs (4 atoms, 64 k-points, bands at 320 k-points): 17 to 20 s each on 16 vCPUs (Intel Xeon).", "BoltzTraP2, band interpolation and Boltzmann transport (4 atoms, 3 bands, 724 irreducible k-points): 29 s on 4 vCPUs (AMD EPYC).", "Together these used 22 vCPU-minutes."]}}